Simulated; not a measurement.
{"subject": "InAs with Mg on 1.56% of the In sites (2.8×10²⁰ cm⁻³)", "series": ["Dopants on 1.56% of the In sites of InAs (2.8×10²⁰ cm⁻³)", "Mg on In in InAs"], "host": {"name": "InAs", "space_group": "F-43m", "conventional_vectors_ang": {"a": [6.082, 0.0, 0.0], "b": [0.0, 6.082, 0.0], "c": [0.0, 0.0, 6.082]}, "about": "Its lattice was relaxed beforehand in our DFT code, with r²SCAN+rVV10.", "conduction_edge_at": "Γ", "valence_edge_at": "Γ"}, "cell": {"about": "One neutral dopant in a periodic cell with the undoped lattice, so the dopants form an ordered array, all of them substitutional, with no pairs, clusters or compensating defects. It doesn't show whether so much can be dissolved, or how much of it would be active in a real sample. In particular, one neutral dopant can't form a negative DX centre by taking another's electron.", "formula": "In63As64Mg", "nearest_dopants_apart_ang": 17.2, "vectors_ang": [[0.0, 12.165, 12.165], [12.165, 0.0, 12.165], [12.165, 12.165, 0.0]]}, "structure": {"method": "r²SCAN in VASP 6.6.1 (our patched build), on a k-mesh of 3×3×3, through Γ, with our own optimiser. PBEsol first relaxed 6 starts with no symmetry in a cell of 64 atoms: the dopant on its site, with its neighbours moved out or in, with a bond broken in either of two ways, and shaken. r²SCAN then relaxed the lowest few there, each with the symmetry that it nearly had, and the best once more with no symmetry and a bond stretched. The lowest, and up to three others that might be lower at this concentration, were then relaxed in this cell. A form with less symmetry is taken only if it's lower by about 0.03 eV. In r²SCAN, a dopant whose valence differs from the replaced atom's began with a moment, and unless one is given lost it, or was lower without it. A hybrid's own relaxation, which wasn't run, might trap a carrier that this leaves free.", "site": "In site, beside 4 As", "point_group": "-43m", "keeps_the_site's_symmetry": true, "dopant's_move_ang": 0.0, "bonds_ang": ["As 2.582", "As 2.582", "As 2.582", "As 2.582"], "the_replaced_atom's_bonds_ang": ["As 2.634", "As 2.634", "As 2.634", "As 2.634"], "atoms_near_the_dopant_ang": ["Mg 0.000 0.000 0.000", "As 1.491 -1.491 -1.491", "As -1.491 1.491 -1.491", "As -1.491 -1.491 1.491", "As 1.491 1.491 1.491"]}, "lattice_strain": {"method": "r²SCAN in VASP 6.6.1 (our patched build): the doped cell's stress, less the undoped cell's and corrected for the plane waves' cutoff and the forces left on its atoms, over the host's stiffness. This is the strain that would free the cell, to first order, averaged over the dopant's orientations. It includes the free carriers' own effect. The bands below are at the undoped lattice, and the gap's further change is the undoped host's under this strain, in r²SCAN.", "known_error": "Against measured lattices, for 17 dopants in Si, Ge, diamond, GaAs, GaSb and two oxides, the median error in the strain over the dopants' density was 0.25 Å³, or 9%, with every sign right, which passed our check. In those oxides, Nb's in SrTiO₃ was 1% too large, and Sn's in In₂O₃ 37% too small. It has no layered host.", "mean_linear_strain_percent": -0.048, "linear_strain_over_the_dopants'_density_ang3": -1.73, "gap's_further_change_eV": 0.008}, "bands": {"method": "Each method is a self-consistent run in VASP 6.6.1 (our patched build) on the structure above, with a Gaussian smearing of 0.08 eV and no spin–orbit coupling. Our own script unfolds its orbitals by projecting them on the host's Bloch states. A doped cell's band edge is where most of the weight of the host's edge state has gone, so the dopant's own states may lie in the gap beyond it. Where the dopant splits degenerate states, an edge or valley is the mean of those that fold onto one k-point of the cell. Changes are from the same cell with no dopant, and an edge's own shift is against the mean potential at the cores of the host's atoms beyond the dopant's neighbours. A share on an atom is that of the weight within all the atoms' spheres. Carriers count as free where over half of their orbital (or 35%, if that gives a whole number of them) lies on the host's few states nearest the edge, or nearly all on its nearest dozen, and the edge itself holds some. Two filled orbitals that share one such state evenly count as one. The plane waves reach 330 eV, with the PAW files As_GW, In_d_GW and Mg_GW. The undoped host's Fermi surface for that many carriers comes from fine k-meshes of its primitive cell, in the same method, at 0 K, and gives the rigid bands' values. The unfolded band's shift and slope at 4 pairs of k-points then give the values with the dopant, and those with the same carriers in a uniform background in its place. Those points lie away from the array's Bragg planes, on HSE06's surface for the nearest of 0.5, 1, 2 or 3 carriers in the cell. An ordered array also slows an orbital just by mixing in the host's states that it folds nearby, as a random alloy wouldn't. So the slope is divided by that which the same mixture of up to 14 of the nearest would have in the rigid bands. The Fermi level and the edges keep the array's repulsion between those states, except among nearly level ones, whose mean is taken. The optical mass is ne²/ε₀ωp², with ωp unscreened, so a measured plasma edge lies lower by about √ε∞. It has no enhancement by phonons. None of these functionals has the carriers' dynamical screening, which narrows a real doped crystal's gap, and only the hybrid has part of their exchange. The absorption edge is the lowest vertical transition that the carriers don't block, whether or not it's allowed, with no excitons or band tails. The band that holds no carriers is taken to shift as its edge does. The array folds host states near the valence edge onto each other, and the dopant's self-consistent potential mixes them. The scattering potential is the root-mean-square matrix element between those that first become nearly level, about 0.17 eV from the edge and 0.45 Å⁻¹ apart, times the cell's volume. Where a second band is nearly level at the same wavevector, the mean includes the element with it too, which may be zero by symmetry. In the Born approximation the rate of scattering between them goes as its square. It isn't a mobility, and says nothing of scattering between other states. It's left out where the dopant mixes them strongly with further levels.", "known_error": "The masses missed our check against measured plasma energies: for 10 pairs of host and dopant, HSE06's median error was 32%, and the meta-GGAs' 19 to 34%. In HSE06, Mo in In₂O₃ got no mass, and counts as a miss. P in Ge was within 1%, Sn in In₂O₃ about 10% too light, C in GaAs 45% too heavy, and Nb in SrTiO₃ 65% too light. Two labs' masses for Al in ZnO themselves differ by a factor of 1.8. The rise of the absorption edge, or of the Fermi level over the valence edge, missed our check: for 10 donors in oxides and GaN, HSE06's was always above the measured one, by a median of 0.24 eV, or 82%, and the meta-GGAs' by 0.23 to 0.29 eV. It had the right order in 39 of the 41 pairs of one lab's samples that differ by over 0.05 eV. The gap's narrowing by carriers missed our check: for Si in β-Ga₂O₃ and Zn in GaAs, HSE06 gave only about 12% of that inferred from measurements, and the meta-GGAs about 5%. In our tests on F in ZnO and Al in Si, a cutoff of 620 eV with finer grids moved the meta-GGAs' change of gap, Fermi level and mass by at most 1%. For Al in 54 atoms of Si, a finer k-mesh moved HSE06's by 3%, 1% and under 1%. The array's shape matters. For 147 dopants in two shapes of cell, scaled to one concentration, r²SCAN's change of gap differed by a median of 0.012 eV (28% of it), and for one in ten by over 0.04 eV, or more than its own size. Between two shapes of cell, for 120 donors and acceptors in r²SCAN, the dopant's effect on the Fermi level differed by a median of 0.006 eV (2% of its depth), and for one in ten by over 0.04 eV (9%). Its effect on the mass differed by under 4% of the mass for nine in ten. ", "r²SCAN, a meta-GGA": {"k_mesh": "3×3×3, through Γ", "spin": "It was run without spin.", "outcome": "Each dopant gives 1 free hole to the host's valence band, or 2.8×10²⁰ cm⁻³.", "gap_change_eV": 0.035, "conduction_edge": {"shift_eV": 0.051, "weight_kept_percent": 98, "on_the_dopant_percent": 0.2}, "valence_edge": {"shift_eV": 0.016, "weight_kept_percent": 99, "on_the_dopant_percent": 0.1}, "free_holes": {"with_the_dopant": {"fermi_level_below_the_valence_edge_eV": 0.112, "fermi_level_below_the_conduction_edge_eV": 0.275, "absorption_edge's_rise_eV": 0.257, "optical_mass_in_electron_masses": 0.466, "unscreened_plasma_energy_eV": 0.907}, "undoped_in_a_uniform_background": {"gap_change_eV": 0.005, "fermi_level_below_the_valence_edge_eV": 0.115, "absorption_edge's_rise_eV": 0.23, "optical_mass_in_electron_masses": 0.457, "unscreened_plasma_energy_eV": 0.916}, "undoped_with_rigid_bands": {"fermi_level_below_the_valence_edge_eV": 0.115, "absorption_edge's_rise_eV": 0.225, "optical_mass_in_electron_masses": 0.455, "unscreened_plasma_energy_eV": 0.917, "states_at_the_fermi_level_per_eV_cm3": 3.7e+21}, "rigid_bands'_change_with_spin_orbit_coupling": {"fermi_level's_depth_eV": 0.083, "optical_mass_percent": 22}}, "band_at_the_fermi_surface": {"slope_over_the_undoped_band's": 0.98, "at_each_pair_of_k_points": [0.98, 0.98, 0.98, 0.98], "with_only_the_seven_nearest_put_down_to_the_array": 0.98, "with_the_array's_own_slowing": 0.97, "weight_kept_percent": 99, "on_the_dopant_percent": 0.2, "on_the_replaced_atom_when_undoped_percent": 0.4}, "scattering_potential_for_holes_eV_ang3": 21.0}, "TASK, a meta-GGA made for band gaps": {"k_mesh": "3×3×3, through Γ", "spin": "It was run without spin.", "outcome": "Each dopant gives 1 free hole to the host's valence band, or 2.8×10²⁰ cm⁻³.", "gap_change_eV": 0.04, "conduction_edge": {"shift_eV": 0.057, "weight_kept_percent": 98, "on_the_dopant_percent": 0.2}, "valence_edge": {"shift_eV": 0.017, "weight_kept_percent": 99, "on_the_dopant_percent": 0.1}, "free_holes": {"with_the_dopant": {"fermi_level_below_the_valence_edge_eV": 0.116, "fermi_level_below_the_conduction_edge_eV": 0.81, "absorption_edge's_rise_eV": 0.26, "optical_mass_in_electron_masses": 0.45, "unscreened_plasma_energy_eV": 0.922}, "undoped_in_a_uniform_background": {"gap_change_eV": 0.006, "fermi_level_below_the_valence_edge_eV": 0.119, "absorption_edge's_rise_eV": 0.229, "optical_mass_in_electron_masses": 0.441, "unscreened_plasma_energy_eV": 0.932}, "undoped_with_rigid_bands": {"fermi_level_below_the_valence_edge_eV": 0.119, "absorption_edge's_rise_eV": 0.224, "optical_mass_in_electron_masses": 0.44, "unscreened_plasma_energy_eV": 0.933, "states_at_the_fermi_level_per_eV_cm3": 3.6e+21}}, "band_at_the_fermi_surface": {"slope_over_the_undoped_band's": 0.98, "at_each_pair_of_k_points": [0.98, 0.98, 0.98, 0.98], "with_only_the_seven_nearest_put_down_to_the_array": 0.98, "with_the_array's_own_slowing": 0.97, "weight_kept_percent": 99, "on_the_dopant_percent": 0.2, "on_the_replaced_atom_when_undoped_percent": 0.4}, "scattering_potential_for_holes_eV_ang3": 20.0}, "LAK, a meta-GGA made for gaps and bonding": {"k_mesh": "3×3×3, through Γ", "spin": "It was run without spin.", "outcome": "Each dopant gives 1 free hole to the host's valence band, or 2.8×10²⁰ cm⁻³.", "gap_change_eV": 0.027, "conduction_edge": {"shift_eV": 0.046, "weight_kept_percent": 99, "on_the_dopant_percent": 0.2}, "valence_edge": {"shift_eV": 0.019, "weight_kept_percent": 99, "on_the_dopant_percent": 0.2}, "free_holes": {"with_the_dopant": {"fermi_level_below_the_valence_edge_eV": 0.109, "fermi_level_below_the_conduction_edge_eV": 0.724, "absorption_edge's_rise_eV": 0.235, "optical_mass_in_electron_masses": 0.481, "unscreened_plasma_energy_eV": 0.893}, "undoped_in_a_uniform_background": {"gap_change_eV": 0.002, "fermi_level_below_the_valence_edge_eV": 0.111, "absorption_edge's_rise_eV": 0.213, "optical_mass_in_electron_masses": 0.471, "unscreened_plasma_energy_eV": 0.901}, "undoped_with_rigid_bands": {"fermi_level_below_the_valence_edge_eV": 0.111, "absorption_edge's_rise_eV": 0.211, "optical_mass_in_electron_masses": 0.47, "unscreened_plasma_energy_eV": 0.902, "states_at_the_fermi_level_per_eV_cm3": 3.8e+21}}, "band_at_the_fermi_surface": {"slope_over_the_undoped_band's": 0.98, "at_each_pair_of_k_points": [0.98, 0.98, 0.98, 0.98], "with_only_the_seven_nearest_put_down_to_the_array": 0.98, "with_the_array's_own_slowing": 0.97, "weight_kept_percent": 99, "on_the_dopant_percent": 0.2, "on_the_replaced_atom_when_undoped_percent": 0.4}, "scattering_potential_for_holes_eV_ang3": 21.0}, "no_result": {"HSE06": "It wasn't run in this cell."}}, "run_times": ["PBEsol relaxation of a doped cell in VASP, 6 runs (64 atoms): 181 to 436 s each on 8 vCPUs (AMD EPYC).", "r²SCAN relaxation of a doped cell in VASP, 3 runs (64 to 128 atoms): 539 to 3,734 s each on 32 vCPUs (AMD EPYC).", "r²SCAN bands of the doped cell in VASP (128 atoms): 3,443 s on 32 vCPUs (AMD EPYC).", "r²SCAN bands of the undoped cell in VASP (128 atoms): 4,623 s on 32 vCPUs (AMD EPYC).", "r²SCAN bands of the undoped cell with carriers in a uniform background in VASP (128 atoms): 4,139 s on 32 vCPUs (AMD EPYC).", "TASK bands of the doped cell in VASP (128 atoms): 4,265 s on 32 vCPUs (AMD EPYC).", "TASK bands of the undoped cell in VASP (128 atoms): 3,340 s on 32 vCPUs (AMD EPYC).", "TASK bands of the undoped cell with carriers in a uniform background in VASP (128 atoms): 4,563 s on 32 vCPUs (AMD EPYC).", "LAK bands of the doped cell in VASP (128 atoms): 4,075 s on 32 vCPUs (AMD EPYC).", "LAK bands of the undoped cell in VASP (128 atoms): 2,325 s on 32 vCPUs (AMD EPYC).", "LAK bands of the undoped cell with carriers in a uniform background in VASP (128 atoms): 3,383 s on 32 vCPUs (AMD EPYC).", "r²SCAN stress of the doped cell in VASP (128 atoms): 7,173 s on 32 vCPUs (AMD EPYC).", "r²SCAN stress of the undoped cell in VASP (128 atoms): 3,291 s on 32 vCPUs (AMD EPYC)."]}